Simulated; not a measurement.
{"material": "amorphous Si₈₆Al₁₄ oxynitride with 81% N", "family": "silicate glasses and oxynitrides", "design": {"base": "Si", "second": "Al", "second_percent": 14, "third": null, "third_percent": 0, "fourth": null, "fourth_percent": 0, "nitrogen": 81}, "nominal_atomic_percent": {"Al": 5.9, "N": 46.88, "O": 11.0, "Si": 36.23}, "method": "One cell of this glass, which learned potentials quenched from the melt and DFT then relaxed. One cell's values scatter about the glass's. Springs kept the hot anions from pairing. So fast a quench leaves more disorder than a real glass has, and the composition may really crystallise or unmix. VASP then calculated the cells in r²SCAN+rVV10 at one k-point, without spin. A cell counts as relaxed if no force is over 0.15 eV/Å. A learned potential proposes how the ions follow a strain or a field, and directions in which it slides are pinned. That can leave one cell's modulus a fifth too high. The moduli are Voigt's averages, an upper bound. Neighbours are counted within 1.32 times the cation's usual distance to its three nearest anions, and their means are over the cations. The mean bond length averages each kind of bond's median. The formation energy is from the elements' crystals and molecules, whose runs had their own cutoff and k-meshes, with no correction. The electrons' responses are plain r²SCAN's. The spectrum is of independent electrons on a finer mesh, with the empty bands raised by HSE06's shift. Tauc's line is fitted where α is 30,000 to 200,000 per cm, and no gap is given where it ends well below the cells' lowest transitions. The index is at 633 nm, from ε∞ in a finite field, with that spectrum's dispersion.", "check_against_measurements": {"summary": "Against measurements on dense films and bulk glasses of oxides and oxynitrides, this method's mean error, and its root-mean-square error in a change, were: density 1% low and 5% (45 cases); Young's modulus 18% low and 21% (29 cases); index 1% high and 3% (34 cases); dielectric constant κ 3% low and 37% (76 cases); Tauc gap 13% low and 23% (31 cases, and 1 with no value). Over amorphous materials of all sorts, they were 1% high and 2% for 50 bond lengths, and 1% high and 13% for 53 coordination numbers. No formation energy or thermal conductivity was compared.", "properties": {"density": {"bar": "met", "least_change_taken_as_resolved": "12%"}, "Young's modulus": {"bar": "missed, with an error in a change of 21% (23% among films), against a bar of 11% and 64% for predicting no change", "least_change_taken_as_resolved": "26%"}, "refractive index": {"bar": "missed, with an error in a change of 4.1% among films, against a bar of 3.5% and 19% for predicting no change", "least_change_taken_as_resolved": "7%"}, "dielectric constant κ": {"bar": "missed, with an error in a change of 37% (45% among films), against a bar of 15% and 90% for predicting no change", "least_change_taken_as_resolved": "57%"}, "Tauc gap": {"bar": "missed, with an error in a change of 23%, against a bar of 9% and 39% for predicting no change", "least_change_taken_as_resolved": "26%"}, "mean bond length": {"bar": "missed, with an error in a change of 2.7% among films, against a bar of 2% and 22% for predicting no change", "least_change_taken_as_resolved": "4%"}, "mean coordination number": {"bar": "missed, with an error in a change of 13% (15% among films), against a bar of 10% and 69% for predicting no change", "least_change_taken_as_resolved": "17%"}}}, "atoms_in_the_cell": {"Al": 6, "N": 48, "O": 11, "Si": 37}, "density_g_per_cm3": 2.966, "youngs_modulus_gpa": 215.594, "mean_coordination": 4.07, "mean_bond_length_angstrom": 1.753, "formation_energy_ev_per_atom": -1.404, "bulk_modulus_gpa": 139.818, "shear_modulus_gpa": 86.723, "failures": [], "structure_from_the_learned_potential": {"cubic_cell_side_angstrom": 10.486, "positions_angstrom": {"Al": [[9.438, 4.839, 3.91], [6.594, 4.937, 3.949], [1.436, 10.132, 3.599], [1.286, 1.169, 7.552], [9.456, 10.432, 2.644], [8.994, 8.773, 4.792]], "N": [[1.48, 2.99, 7.227], [5.275, 5.654, 5.23], [0.506, 3.983, 2.537], [8.531, 0.06, 4.308], [8.177, 1.491, 8.648], [4.551, 8.708, 6.392], [1.354, 8.89, 10.124], [6.931, 0.692, 0.077], [0.121, 6.237, 3.687], [3.678, 4.801, 0.104], [3.445, 8.196, 1.302], [0.146, 1.211, 3.563], [7.886, 2.24, 5.297], [2.627, 10.349, 8.002], [4.713, 7.777, 3.783], [1.444, 6.641, 1.616], [5.325, 3.583, 3.541], [7.564, 8.098, 9.921], [3.974, 3.297, 5.944], [10.393, 3.413, 4.979], [2.509, 0.154, 2.164], [5.611, 5.988, 9.639], [10.419, 8.941, 3.221], [2.957, 7.223, 9.342], [9.464, 10.316, 0.624], [5.286, 9.534, 1.833], [3.009, 5.147, 3.66], [9.511, 7.602, 6.156], [9.481, 9.418, 8.527], [3.44, 2.493, 8.926], [6.992, 9.708, 7.691], [0.251, 1.018, 9.1], [3.856, 4.979, 7.72], [7.267, 7.919, 4.989], [8.046, 4.73, 2.695], [5.873, 10.403, 5.123], [2.556, 2.485, 3.639], [9.107, 2.822, 0.712], [6.302, 3.791, 0.897], [9.545, 7.372, 1.028], [4.179, 2.292, 1.307], [6.652, 1.364, 2.699], [10.209, 0.837, 6.466], [8.033, 5.146, 5.306], [5.239, 0.816, 7.99], [1.561, 8.144, 7.196], [7.551, 6.912, 7.731], [1.773, 2.604, 0.742]], "O": [[0.643, 5.483, 6.728], [3.916, 0.05, 10.261], [0.211, 4.821, 10.478], [5.508, 6.355, 1.781], [8.219, 5.437, 10.209], [2.732, 7.087, 5.301], [10.223, 6.754, 8.794], [9.2, 3.722, 7.265], [6.458, 3.947, 7.07], [2.275, 9.728, 5.03], [7.779, 9.358, 2.032]], "Si": [[2.704, 1.825, 2.045], [5.529, 10.078, 6.807], [8.044, 8.536, 8.275], [0.224, 3.92, 6.608], [2.222, 7.557, 0.404], [0.868, 2.768, 3.73], [1.473, 5.467, 2.903], [5.036, 4.568, 6.503], [7.877, 3.692, 6.287], [3.772, 0.806, 8.835], [8.521, 8.694, 0.686], [3.739, 3.601, 4.245], [7.131, 6.525, 9.324], [3.28, 3.131, 0.026], [7.04, 0.957, 4.414], [0.302, 3.456, 0.903], [9.807, 6.155, 10.232], [7.986, 6.76, 6.048], [3.926, 6.394, 4.486], [0.098, 9.969, 9.807], [2.799, 8.557, 5.998], [2.236, 8.718, 8.619], [6.581, 0.029, 1.617], [0.273, 7.013, 7.165], [3.692, 9.864, 1.234], [9.491, 1.42, 5.042], [5.68, 8.602, 4.939], [4.867, 7.867, 2.125], [3.081, 3.434, 7.451], [6.732, 0.566, 8.804], [0.086, 7.4, 2.455], [3.942, 5.85, 9.156], [5.629, 2.704, 2.134], [7.956, 4.115, 1.152], [9.458, 0.589, 7.956], [5.293, 5.172, 0.624], [8.597, 1.372, 10.348]]}}, "structure_relaxed_by_dft": {"cubic_cell_side_angstrom": 10.469, "positions_angstrom": {"Al": [[9.43, 4.83, 3.907], [6.587, 4.923, 3.95], [1.419, 10.113, 3.59], [1.288, 1.163, 7.546], [9.422, 10.417, 2.639], [8.983, 8.756, 4.777]], "N": [[1.477, 2.983, 7.221], [5.275, 5.647, 5.229], [0.508, 3.982, 2.532], [8.512, 0.06, 4.31], [8.169, 1.498, 8.632], [4.536, 8.7, 6.379], [1.355, 8.88, 10.113], [6.922, 0.69, 0.074], [0.128, 6.23, 3.693], [3.674, 4.789, 0.101], [3.462, 8.17, 1.275], [0.14, 1.21, 3.549], [7.868, 2.241, 5.297], [2.624, 10.324, 7.983], [4.697, 7.761, 3.773], [1.443, 6.633, 1.614], [5.318, 3.575, 3.53], [7.536, 8.09, 9.909], [3.966, 3.284, 5.927], [10.368, 3.4, 4.969], [2.493, 0.135, 2.154], [5.601, 5.973, 9.615], [10.393, 8.927, 3.22], [2.948, 7.205, 9.316], [9.44, 10.304, 0.636], [5.279, 9.525, 1.841], [3.009, 5.132, 3.651], [9.492, 7.589, 6.136], [9.465, 9.402, 8.527], [3.427, 2.488, 8.914], [6.99, 9.712, 7.672], [0.248, 1.015, 9.089], [3.845, 4.964, 7.707], [7.253, 7.919, 4.972], [8.039, 4.729, 2.696], [5.852, 10.389, 5.112], [2.55, 2.467, 3.633], [9.098, 2.819, 0.721], [6.296, 3.776, 0.885], [9.53, 7.362, 1.025], [4.173, 2.284, 1.309], [6.656, 1.368, 2.695], [10.204, 0.839, 6.455], [8.021, 5.136, 5.302], [5.225, 0.82, 7.979], [1.552, 8.128, 7.18], [7.527, 6.91, 7.714], [1.768, 2.59, 0.743]], "O": [[0.648, 5.468, 6.708], [3.914, 0.055, 10.247], [0.214, 4.818, 10.459], [5.517, 6.348, 1.765], [8.204, 5.434, 10.19], [2.728, 7.074, 5.292], [10.205, 6.742, 8.766], [9.184, 3.725, 7.261], [6.443, 3.936, 7.073], [2.265, 9.715, 5.017], [7.759, 9.338, 2.039]], "Si": [[2.7, 1.803, 2.04], [5.52, 10.065, 6.798], [8.026, 8.53, 8.261], [0.223, 3.908, 6.597], [2.223, 7.54, 0.399], [0.865, 2.763, 3.719], [1.472, 5.459, 2.901], [5.024, 4.554, 6.494], [7.86, 3.689, 6.286], [3.761, 0.803, 8.818], [8.498, 8.677, 0.692], [3.734, 3.583, 4.229], [7.115, 6.519, 9.306], [3.273, 3.119, 0.031], [7.025, 0.964, 4.412], [0.304, 3.453, 0.902], [9.794, 6.152, 10.211], [7.961, 6.755, 6.034], [3.919, 6.377, 4.481], [0.097, 9.955, 9.805], [2.79, 8.545, 5.991], [2.227, 8.696, 8.603], [6.568, 0.036, 1.613], [0.269, 6.998, 7.139], [3.688, 9.841, 1.229], [9.475, 1.421, 5.033], [5.66, 8.589, 4.922], [4.869, 7.855, 2.119], [3.078, 3.421, 7.433], [6.723, 0.585, 8.788], [0.084, 7.387, 2.457], [3.936, 5.838, 9.137], [5.627, 2.697, 2.127], [7.943, 4.108, 1.157], [9.44, 0.585, 7.935], [5.291, 5.158, 0.618], [8.593, 1.374, 10.329]]}}, "run_times": ["melt and quench on the learned potential PET-MAD-S 1.6 (with VASP's single points, to correct its pressure), 6 runs (100 to 102 atoms): 3,208 to 9,278 s each on 4 vCPUs (AMD EPYC, Intel Xeon).", "r²SCAN+rVV10 relaxation in VASP, 6 runs (100 to 102 atoms): 159 to 345 s each on 16 vCPUs (AMD EPYC, Intel Xeon).", "r²SCAN response to a field in VASP, 4 runs (100 to 102 atoms): 325 to 932 s each on 16 vCPUs (AMD EPYC, Intel Xeon).", "r²SCAN+rVV10 force constants in VASP, 4 runs (100 to 102 atoms): 298 to 565 s each on 16 vCPUs (AMD EPYC, Intel Xeon).", "r²SCAN+rVV10 elastic constants in VASP, 6 runs (100 to 102 atoms): 442 to 2,869 s each on 16 vCPUs (AMD EPYC, Intel Xeon).", "HSE06 levels in VASP, 4 runs (100 to 102 atoms): 81 to 177 s each on 16 vCPUs (AMD EPYC, Intel Xeon).", "r²SCAN optical spectrum in VASP, 4 runs (100 to 102 atoms): 321 to 659 s each on 16 vCPUs (AMD EPYC, Intel Xeon)."]}